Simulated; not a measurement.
{"formula": "NbV3Cr4", "space_group": "P4/mmm", "property": "Bader charges", "method": {"name": "r²SCAN, with Bader's analysis of the density", "program": "our DFT code", "known_error": "In our tests on over 100 crystals, our DFT code's and VASP's mean charges of an element differed by 0.01 e in the median, and by about 0.3 e at most, in perchlorates, where our DFT code's match a calculation with all the electrons."}, "notes": ["A Bader charge is not an oxidation state: in a salt it's usually smaller, and in an alloy it also counts how the atoms share the space.", "Our own script averages the atoms' charges, and gives any maximum of the density on a bond between two like atoms of a non-metal or metalloid to those atoms.", "Electrons between the atoms, as in an electride, count as an atom's unless the density has a maximum there.", "The remaining notes are on the crystal's structure and ground state.", "r²SCAN puts the magnetic metals Cr, Fe and Co too low in energy beside many of their compounds, so one that has been made can seem unstable, most of all where that element is among its competing phases.", "r²SCAN can give a metal moments that are too large, or that the real one lacks, and can choose the wrong order."], "structure": {"cell": {"a": 4.232, "c": 6.023}, "sites": [["Nb", "1a", 0, 0, 0], ["V", "1b", 0, 0, 0.5], ["V", "1c", 0.5, 0.5, 0], ["V", "1d", 0.5, 0.5, 0.5], ["Cr", "4i", 0, 0.5, 0.2585]], "relaxed_in": "r²SCAN", "starting_structure": "a calculated one from the Alexandria database"}, "values": {"mean_charges_e": {"Nb": 0.19, "V": 0.47, "Cr": -0.4}, "mean_basin_volumes_Å3": {"Nb": 15.9, "V": 11.8, "Cr": 14.1}}, "ground_state": {"method": "r²SCAN", "program": "our DFT code", "energy_above_hull_meV_per_atom": 101, "magnetic_order": "ferrimagnetic"}, "run_times": {"this_property": ["Our DFT code, r²SCAN single point with Bader charges (8 atoms, 810 k-points, spin-polarised): 97 s on 4 vCPUs (Intel Xeon)."]}}